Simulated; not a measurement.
{"formula": "CsHgPu2Cl8", "space_group": "P2/m", "property": "relaxed structure and formation energy", "method": {"name": "r²SCAN+rVV10", "program": "dft", "known_error": "On compounds of Pa to Cm in our tests, with or without rVV10, it missed over 50 measured formation enthalpies by 0.07 to 0.08 eV per atom and 147 volumes by 2.2% on average."}, "notes": ["A learned potential took the relaxation's first steps, and DFT finished it. No distortion of lower symmetry was looked for, except any that an order of spins or orbitals brings, so the crystal may be unstable against one.", "The values with spin–orbit coupling rest on a further run, with no atom moved and the spins started along c. All the others leave it out. With Pa to Cm we haven't tested the coupling's effect on the formation energy against measurement, and it can differ much between functionals and between programs.", "The hull is built from a list of measured and predicted phases of these elements, in the same method. Most of those were relaxed by a learned potential and then loosely by DFT, which in a few left the potential's cell as it was.", "In our tests the cohesive energies of Th to Cm missed by up to 1 eV per atom.", "The density takes Pu's mass number as 244.", "The states at the Fermi level are averaged over about 0.1 eV.", "A label such as Cl1 counts that element's sites, in the structure's order.", "Our list of phases has no other structure of this formula, so none was compared.", "A partly filled 5f shell has several states in r²SCAN, and a calculation can end in one that is up to 0.1 eV per atom above the lowest, with another gap and another ranking of the magnetic orders.", "The moments on plutonium are the spins alone, without the orbital moment, which opposes the spin and is usually as large or larger. The real moments on plutonium, and their order, may be quite different, or they may vanish. With five 5f electrons plutonium's real moment is about 1 μB at most, and with six it is zero, so a larger spin here doesn't mean a larger real moment.", "Plutonium has no stable isotope, so this crystal is radioactive.", "r²SCAN+rVV10 can give a metal moments that are too large, or that the real one lacks, and can choose the wrong order."], "caution": "Some of these results are doubtful; see the notes after them.", "values": {"formation_energy_eV_per_atom": -2.031, "energy_above_hull_meV_per_atom": 171, "cohesive_energy_eV_per_atom": 3.65, "band_gap_eV": 0.0, "states_at_fermi_level_per_eV_per_atom": 0.89, "unenhanced_sommerfeld_coefficient_mJ_per_K2_per_mol_of_atoms": 2.09, "density_g_per_cm3": 4.52, "volume_Å3_per_atom": 33.85, "magnetic_order": "antiferromagnetic", "kind_of_order_is_decided_in_this_method": true, "net_moment_μB_per_formula_unit": 0.0, "formation_energy_with_spin_orbit_eV_per_atom": -2.025, "band_gap_with_spin_orbit_eV": 0.0, "states_at_fermi_level_with_spin_orbit_per_eV_per_atom": 0.9, "dimensions_of_bonding": 3, "is_polar": false, "nearest_neighbours_Å": {"Pu–Cl": 2.57, "Hg–Cl": 3.42, "Cs–Cl": 3.44}, "neighbours": {"Cs": "6 Cl (2 at 3.44 and 4 at 3.59 Å) and 2 Hg at 4.13 Å", "Hg": "6 Cl (2 at 3.42 and 4 at 3.66 Å) and 2 Cs at 4.13 Å", "Pu": "6 Cl (2 at 2.57, 2 at 2.70 and 2 at 2.72 Å) [PuCl₆ octahedron, angles 80 to 99°]", "Cl1": "2 Pu at 2.72 Å (100° apart) and 1 Cs at 3.44 Å", "Cl2": "2 Pu at 2.70 Å (99° apart) and 1 Hg at 3.42 Å", "Cl3": "1 Pu at 2.57 Å, 1 Cs at 3.59 Å and 1 Hg at 3.66 Å"}, "lowest_mixture_of_other_formulas": [{"formula": "PuCl3", "space_group": "P6_3/m", "share_of_atoms": 0.556, "formation_energy_eV_per_atom": -2.514, "structure_is_from": "the Materials Project"}, {"formula": "Cs3PuCl6", "space_group": "C2/c", "share_of_atoms": 0.278, "formation_energy_eV_per_atom": -2.456, "structure_is_by_analogy": true}, {"formula": "HgCl", "space_group": "I4/mmm", "share_of_atoms": 0.167, "formation_energy_eV_per_atom": -0.738, "structure_is_from": "the Materials Project"}], "energy_above_that_mixture_meV_per_atom": 171}, "structure": {"cell": {"a": 5.781, "b": 8.26, "c": 8.581, "beta": 82.47}, "sites": [["Cs", "1a", 0, 0, 0], ["Hg", "1b", 0, 0.5, 0], ["Pu", "2l", 0.5, 0.252, 0.5], ["Cl", "2m", 0.2209, 0, 0.6081], ["Cl", "2n", 0.2217, 0.5, 0.6099], ["Cl", "4o", 0.3355, 0.2428, 0.2355]], "relaxed_in": "r²SCAN+rVV10", "before_relaxation": {"source": "a calculated one from the Alexandria database", "space_group": "P2/m", "cell": {"a": 6.83, "b": 8.318, "c": 8.28, "beta": 90.08}, "sites": [["Cs", "1a", 0, 0, 0], ["Hg", "1b", 0, 0.5, 0], ["Pu", "2l", 0.5, 0.2508, 0.5], ["Cl", "2m", 0.2648, 0, 0.5945], ["Cl", "2n", 0.2673, 0.5, 0.59], ["Cl", "4o", 0.3406, 0.2446, 0.2201]]}}, "notes_on_the_results": {"notes": ["The crystal's relaxation moved far from the starting structure.", "Through its 6 Cl, Hg shares corners with 8 Pu. Through its 6 Cl, Pu shares edges with 2 Pu, and corners with 4 Hg. That count leaves out Cs.", "The formation energy is relative to bcc Cs, solid Hg, distorted δ-Pu (not its usual form, antiferromagnetic in r²SCAN+rVV10, unlike the real metal) and Cl₂ molecules.", "Any gap is under 0.05 eV. Its Fermi level lies less than 0.1 eV above a gap of about 0.5 eV, with 2 electrons between them for every 24 atoms, and less than 0.1 eV below a gap of about 0.4 eV, with 2 holes between them for every 24 atoms. r²SCAN puts the filled 5f levels of plutonium too high and the empty ones too low, which can close a gap. Such salts are usually insulators, so the real crystal may well have a gap."]}, "run_times": {"relaxation_and_ground_state": ["The learned potential PET-OMat, first guess at the structure, which DFT may not use (12 atoms): 10 s on 4 vCPUs (AMD EPYC).", "r²SCAN+rVV10 single point (12 atoms, 24 k-points, spin-polarised): 2.1 min on 4 vCPUs (Intel Xeon).", "r²SCAN+rVV10 single point, 32 runs (spin-polarised): from 28 s (12 atoms, 72 k-points, light settings) to 5.0 min (24 atoms, 144 k-points) on 16 vCPUs (Intel Xeon), summing to 43 min.", "r²SCAN+rVV10 relaxation, 5 runs (spin-polarised): from 1.9 min (12 atoms, 112 k-points, 2 steps) to 17 min (12 atoms, 90 k-points, 22 steps) on 16 vCPUs (Intel Xeon), summing to 41 min.", "r²SCAN+rVV10 single point with band energies (24 atoms, 144 k-points, bands at 104 k-points, spin-polarised): 4.8 min on 16 vCPUs (Intel Xeon).", "r²SCAN+rVV10 single point with density of states (24 atoms, 30 k-points, 240-point k-mesh for the density of states, spin-polarised): 2.4 min on 16 vCPUs (Intel Xeon).", "r²SCAN+rVV10+SOC single point with density of states (24 atoms, 30 k-points, 240-point k-mesh for the density of states): 38 min on 16 vCPUs (Intel Xeon).", "Together these used 34 vCPU-hours."]}}